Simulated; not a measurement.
{"formula": "Ba3InO", "space_group": "Pm-3m", "property": "surface energy and work function", "of": {"face": "(1 1 1)", "termination": "half a plane of O, with Ba3In at 1.58 Å beneath it as cut"}, "method": {"name": "r²SCAN+rVV10 on a slab", "program": "dft"}, "notes": ["The cut leaves half of one plane on each side, and a face that ends in a whole plane can have very different values.", "The cut breaks 11.6 Ba–In (3.87 Å) and 5.8 Ba–O (2.74 Å) bonds per nm², for the two new faces together.", "The slab is bare and stoichiometric. A learned potential (PET-OMat) chose its cut and starting positions, from which r²SCAN+rVV10 relaxed it."], "caution": "Some of these results are doubtful; see the notes after them.", "structure": {"cell": {"a": 5.475}, "sites": [["Ba", "3c", 0, 0.5, 0.5], ["In", "1a", 0, 0, 0], ["O", "1b", 0.5, 0.5, 0.5]], "relaxed_in": "r²SCAN+rVV10", "starting_structure": "a calculated one, made by putting other elements into a structure from the Materials Project or the Crystallography Open Database and relaxing it with the learned potential PET-OMat", "slab": {"atoms": 40, "thickness_A": 12.6, "surface_cell": {"a": 7.74, "b": 13.41, "gamma": 90.0}}}, "values": {"surface_energy_J_per_m2": null, "work_function_eV": null}, "ground_state": {"method": "r²SCAN+rVV10", "program": "dft", "energy_above_hull_meV_per_atom": 0, "magnetic_order": "ferromagnetic"}, "notes_on_the_results": {"notes": ["More than 3.5 Å below the face, neighbouring atoms move 0.6 Å against each other as the slab relaxes, so it may no longer be a piece of this crystal. So its figures are unreliable, and none is given as a value.", "The remaining notes are on the crystal's structure and ground state.", "DFT often gives a metal weak moments that the real one lacks, so this one's may not be real."], "on_the_method": {"known_error": "None applies, since it gives no value."}}, "run_times": {"this_property": ["The learned potential PET-OMat, first guess at the structure, which DFT may not use (5 atoms): 8 s on 4 vCPUs (Intel Xeon).", "The learned potential PET-OMat, screening and relaxations of candidate slabs, 4 runs (at most 96 atoms): from 47 s (1 face) to 2.1 min (7 faces) on 16 vCPUs (AMD EPYC), summing to 4.7 min.", "r²SCAN+rVV10 relaxation in a fixed cell, 5 runs (spin-polarised, cell with vacuum): from 46 s (15 atoms, 35 k-points, 5 steps) to 9.9 min (40 atoms, 15 k-points, 9 steps) on 16 vCPUs, summing to 14 min.", "r²SCAN+rVV10 single point, 7 runs (spin-polarised): from 44 s (10 atoms, 100 k-points, cell with vacuum) to 3.3 min (40 atoms, 35 k-points, cell with vacuum) on 16 vCPUs, summing to 12 min.", "r²SCAN+rVV10 single point, 3 runs (5 atoms, spin-polarised): from 57 s (1,029 k-points) to 2.2 min (1,190 k-points) on 4 vCPUs (Intel Xeon), summing to 4.2 min.", "Together these used 8.5 vCPU-hours.", "These runs were for 5 cuts of its faces together."]}}